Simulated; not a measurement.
{"formula": "CaAl2Si2O7(OH)2·H2O", "space_group": "Cmcm", "property": "the elastic constants, and the bulk, shear and Young's moduli", "method": {"name": "small strains, starting from the crystal as relaxed in revPBE+D3", "program": "our DFT code", "run_in": "revPBE+D3", "as_run": ["Our DFT code strained the relaxed crystal, in revPBE+D3."], "in_general": "The cell is strained slightly along each independent direction, its atoms are relaxed, and the elastic constants are read from the stresses, in the ground state's own method and magnetic order. The moduli are Hill's means for a dense polycrystal at 0 K. They say how a perfect crystal gives at first, and nothing of when it yields or breaks. Our DFT code, VASP or ABINIT gives the forces and stresses, and our own scripts fit the constants to them. Outside our DFT code they also relax the atoms, and they correct VASP's stress for its cutoff."}, "notes": ["Our DFT code strained the relaxed crystal, in revPBE+D3."], "caution": "Some of these results are doubtful; see the notes after them.", "structure": {"cell": {"a": 5.838, "b": 8.837, "c": 13.188}, "sites": [["Ca", "4c", 0, 0.1637, 0.25], ["Al", "8d", 0.25, 0.25, 0], ["H", "8f", 0, 0.0331, 0.5644], ["H", "8f", 0, 0.1672, 0.6879], ["Si", "8f", 0, 0.4823, 0.6327], ["O", "4c", 0, 0.4477, 0.25], ["O", "4c", 0, 0.8936, 0.25], ["O", "8f", 0, 0.1417, 0.5528], ["O", "8f", 0, 0.3605, 0.0642], ["O", "16h", 0.2312, 0.3815, 0.6162]], "relaxed_in": "revPBE+D3", "starting_structure": "a measured one from the Crystallography Open Database"}, "values": {"bulk_modulus_in_GPa": null, "shear_modulus_in_GPa": null, "Young's_modulus_in_GPa": null}, "notes_on_the_results": {"notes": ["Stiffness: a strain of about 1% moves atoms by up to 0.29 Å, too far for the stresses to be taken as linear in it, so there are no reliable elastic constants. The crystal is very soft along that motion, or unstable. Atoms of the site O2 move furthest, one of them roughly along a, under the strain ε₃ = −1%, ε₆ = +1.5% (x along a and y in the plane of a and b).", "A linear fit to the stresses all the same gives, in GPa, C₁₁ = 226, C₁₂ = 58.5, C₁₃ = 61.1, C₂₂ = 221, C₂₃ = 72.7, C₃₃ = 275, C₄₄ = 58.6, C₅₅ = 61.4, C₆₆ = −51.5 (atoms relaxed under strains of about 1%, x along a and y in the plane of a and b). By those the crystal would be mechanically unstable. These numbers may be far off, and don't count as results."]}, "run_times": {"this_calculation": ["Our DFT code, revPBE+D3 relaxation in a fixed cell for the elastic constants, 6 runs (38 atoms, 64 k-points): from 14 s (7 steps) to 34 s (8 steps) on 16 vCPUs, summing to 2.3 min."]}}